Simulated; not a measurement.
{"reaction": "TaF4(NH2) → TaF4 + NH2", "what": "Loss of NH2 from amidotetrafluorotantalum as a radical, in the gas", "ligands": {"NH2": "amido"}, "about": "Each species is calculated as one uncharged molecule in vacuum, in its lowest form found, whatever its form in a real solid, liquid or vapour. Molecules are chosen to fill series, and some have never been made.", "series": ["Loss of X from TaF4X as a radical, in the gas", "Loss of NH2 from Ta(NH2)Z4 as a radical, in the gas"], "method": {"program": "The DFT code, in Gaussian basis sets, with all electrons and scalar relativity (X2C).", "structures": "Shapes, conformers and spins were searched with the learned potential OrbMol-v2. The lowest few of each spin were then relaxed in PBE0-D3(BJ), which also gave the harmonic vibrations. That used x2c-TZVPPall on C and H, and the energies' basis on other atoms.", "energies": "Single points on those structures, each with a search for lower electronic states, in x2c-TZVPPall (quadruple zeta from K on) with added diffuse functions, and with no counterpoise correction. Open shells are unrestricted, and so is a singlet where that lowers it. Each species has the spin that is lowest in ωB97M-V, which is the main method. ωB97M(2) is a double hybrid. Its second-order term can fail badly for a partly filled d shell, above all in the first row.", "CCSD(T)": "On restricted Hartree–Fock orbitals, in x2c-TZVPPall, plus MP2's change on going to x2c-QZVPPall with added diffuse functions. Hf to Hg instead have cc-pwCVTZ-PP and cc-pwCVQZ-PP, with core potentials. The valence is correlated, with any shells just under it, and the rest is frozen. It isn't extrapolated to a complete basis.", "thermal_terms": "An ideal gas at 1 bar, of rigid rotors with PBE0-D3(BJ)'s unscaled harmonic vibrations. The entropy of modes under about 100 cm⁻¹ is damped by Grimme's formula. Only one conformer counts, so entropies and free energies of floppy molecules are rough. All the methods share these terms, and the spin–orbit shift.", "charges_and_bond_orders": "Intrinsic charges and spin populations come from the DFT code's own form of intrinsic atomic orbitals, and bond orders are Wiberg–Mayer indices in similar orbitals.", "spin_orbit_coupling": "Its shift is that of self-consistent two-component PBE0, in a triple-zeta basis with spin–orbit core potentials on heavy atoms. A light degenerate radical has its first-order lowering instead, and a free F, Cl or Br atom has its hydride's shift plus that lowering (an atom's from the DFT code's built-in PBE atom)."}, "check_against_measurements": "This reaction counts as unchecked, as the check had too few cases like it. On 30 measured transition metals' bond enthalpies (nearly all to F, Cl or methyl, and none of them to Zr or Hf), ωB97M-V is off by a mean of 18 kJ/mol (4.8%), and passes the marks that were set beforehand.", "check_of_the_search": "Of 139 random reactions that were searched again, with 2.5 times the effort and other random starts, 0 of 263 species and 2 of 32 saddles came out over 4 kJ/mol lower. The largest fall in a barrier was 41 kJ/mol (13%). The reaction enthalpies moved by a mean of 0.1 kJ/mol (0.04%). That leaves out 1 whose repeat hadn't ended.", "products_less_reactants": {"enthalpy_at_298_K_kJ_per_mol": {"ωB97M-V": 406.6, "PBE0-D3(BJ)": 399.1, "r²SCAN-D4": 398.7, "ωB97M(2)": 414.2, "CCSD(T)": 411.2}, "agreement": "The 5 values agree on its sign. They span 16 kJ/mol, or 4% of ωB97M-V's.", "its_parts_kJ_per_mol": {"ωB97M-V electronic energy": 421.5, "spin–orbit shift": -1.1, "PBE0-D3(BJ) zero-point energy": -19.2, "heating to 298 K": 5.4}, "PBE0-D3(BJ)_entropy_at_298_K_J_per_mol_K": 167, "ωB97M-V_Gibbs_energy_at_1_bar_kJ_per_mol": {"298 K": 357, "500 K": 323, "700 K": 290}, "D3(BJ)_dispersion's_part_of_PBE0's_value_kJ_per_mol": 5.5}, "the_broken_bond_in_PBE0-D3(BJ)": {"ligand": "NH2", "distances_Å": {"Ta–N": 1.941}, "bond_order": 1.13, "relaxed_force_constant_N_per_m": 429, "ligand's_intrinsic_charge_e": -0.23, "ligand's_Bader_charge_e": -0.46, "electronic_energy_to_part_the_unrelaxed_fragments_kJ_per_mol": 460, "their_relaxation_afterwards_kJ_per_mol": {"the rest": -41, "the ligand": -6}}, "ceilings_on_the_rate": {"method": "A rough ceiling, as no path was searched: the equilibrium constant, times the rate at which the two products would rejoin if every collision of hard spheres 5 Å across did so, and at most kT/h. A barrier to rejoining, a change of spin or the need to line up makes the real rate lower, perhaps by powers of ten. It's the forward rate alone, in the high-pressure limit, so a small molecule at a reactor's pressure can be far slower, and a surface far faster. The rates aren't checked against measurements, and an error of 10 kJ/mol changes one 8-fold at 300 °C. The methods share their entropies, whose error can be tenfold too, and isn't in the spread.", "200 °C": {"log10_of_the_rate_per_s": {"ωB97M-V": -26.2, "PBE0-D3(BJ)": -25.3, "r²SCAN-D4": -25.3, "ωB97M(2)": -27.0, "CCSD(T)": -26.7}, "spread_across_methods_in_powers_of_ten": 1.7, "in_ωB97M-V": {"set_by": "the products' parting", "ΔH_kJ_per_mol": 406, "log10_of_the_prefactor_of_exp(−ΔH/RT)_per_s": 18.6}}, "300 °C": {"log10_of_the_rate_per_s": {"ωB97M-V": -18.4, "PBE0-D3(BJ)": -17.7, "r²SCAN-D4": -17.7, "ωB97M(2)": -19.1, "CCSD(T)": -18.8}, "spread_across_methods_in_powers_of_ten": 1.4, "in_ωB97M-V": {"set_by": "the products' parting", "ΔH_kJ_per_mol": 405, "log10_of_the_prefactor_of_exp(−ΔH/RT)_per_s": 18.5}}, "400 °C": {"log10_of_the_rate_per_s": {"ωB97M-V": -12.9, "PBE0-D3(BJ)": -12.3, "r²SCAN-D4": -12.3, "ωB97M(2)": -13.5, "CCSD(T)": -13.3}, "spread_across_methods_in_powers_of_ten": 1.2, "in_ωB97M-V": {"set_by": "the products' parting", "ΔH_kJ_per_mol": 404, "log10_of_the_prefactor_of_exp(−ΔH/RT)_per_s": 18.4}}}, "species": [{"species": "TaF4(NH2)", "name": "amidotetrafluorotantalum", "formula": "H2F4NTa", "spin": "singlet", "starts_relaxed": {"by the learned potential": 24, "by DFT, until clearly higher": 3}, "in_PBE0-D3(BJ)": {"bonds_to_the_centre": [{"ligand": "F", "count": 2, "distances_Å": {"Ta–F": 1.857}, "bond_order": 0.81, "relaxed_force_constant_N_per_m": 461, "ligand's_intrinsic_charge_e": -0.47}, {"ligand": "F", "count": 2, "distances_Å": {"Ta–F": 1.877}, "bond_order": 0.8, "relaxed_force_constant_N_per_m": 434, "ligand's_intrinsic_charge_e": -0.48}, {"ligand": "NH2", "count": 1, "distances_Å": {"Ta–N": 1.941}, "bond_order": 1.13, "relaxed_force_constant_N_per_m": 429, "ligand's_intrinsic_charge_e": -0.23}], "angles_degrees": {"F–Ta–F": [92, 122, 173], "F–Ta–N": [86, 119]}, "centre's_charge_e": {"intrinsic": 2.13, "Bader": 3.14}, "dipole_moment_D": 2.4, "highest_filled_level_eV": -8.99, "orbital_gap_eV": 6.77, "zero_point_energy_kJ_per_mol": 91.3, "entropy_at_298_K_J_per_mol_K": 368, "strongest_harmonic_infrared_bands_[cm⁻¹,km/mol]": [[473, 197], [636, 172], [691, 320], [702, 125], [3592, 80]], "atoms_Å": "Ta 0.000 0.000 0.000; F 1.666 -0.717 -0.400; F -0.876 -1.330 -0.994; F -0.937 -0.453 1.539; F 0.779 1.485 0.843; N -0.790 1.270 -1.237; H -1.391 1.004 -2.002; H -0.647 2.266 -1.178"}}, {"species": "TaF4", "name": "tantalum tetrafluoride", "formula": "F4Ta", "spin": "doublet", "⟨S²⟩_in_ωB97M-V": 0.751, "starts_relaxed": {"by the learned potential": 16, "by DFT, until clearly higher": 5}, "in_PBE0-D3(BJ)": {"bonds_to_the_centre": [{"ligand": "F", "count": 4, "distances_Å": {"Ta–F": 1.857}, "bond_order": 0.85, "relaxed_force_constant_N_per_m": 473, "ligand's_intrinsic_charge_e": -0.47}], "angles_degrees": {"F–Ta–F": [97, 140]}, "centre's_charge_e": {"intrinsic": 1.87, "Bader": 2.7}, "centre's_intrinsic_spin_population": 0.96, "dipole_moment_D": 0.0, "highest_filled_level_eV": -6.6, "orbital_gap_eV": 3.92, "zero_point_energy_kJ_per_mol": 21.7, "entropy_at_298_K_J_per_mol_K": 340, "strongest_harmonic_infrared_bands_[cm⁻¹,km/mol]": [[161, 44], [672, 56], [682, 401]], "atoms_Å": "Ta 0.000 0.000 0.000; F 0.083 1.720 -0.693; F -1.391 0.309 1.191; F 1.829 -0.321 0.011; F -0.521 -1.708 -0.510"}}, {"species": "NH2", "name": "aminyl radical", "formula": "H2N", "smiles": "[NH2]", "spin": "doublet", "⟨S²⟩_in_ωB97M-V": 0.753}], "run_times": ["search over shapes, conformers and spins, with the learned potential OrbMol-v2, 3 runs (3 to 8 atoms): 13 to 29 s each on 4 vCPUs (AMD EPYC).", "PBE0-D3(BJ) relaxations and vibrations, in the DFT code, 3 runs (3 to 8 atoms): 11 to 732 s each on 4 vCPUs (AMD EPYC).", "single points in four functionals, with PBE0's charges and bond orders, in the DFT code, 3 runs (3 to 8 atoms): 13 to 87 s each on 4 vCPUs (AMD EPYC).", "PBE0 single points without and with spin–orbit coupling, in the DFT code, 3 runs (3 to 8 atoms): 6 to 18 s each on 4 vCPUs (AMD EPYC).", "CCSD(T) in a triple-zeta basis, and MP2 in a quadruple-zeta one, in the DFT code (8 atoms): 39 s on 16 vCPUs (AMD EPYC).", "CCSD(T) in a triple-zeta basis, and MP2 in a quadruple-zeta one, in the DFT code (5 atoms): 168 s on 8 vCPUs (AMD EPYC).", "CCSD(T) in a triple-zeta basis, and MP2 in a quadruple-zeta one, in the DFT code (3 atoms): 6 s on 4 vCPUs (AMD EPYC).", "PBE0-D3(BJ) single points of the two unrelaxed fragments, in the DFT code (5 atoms): 13 s on 4 vCPUs (AMD EPYC)."]}